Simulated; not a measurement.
{"formula": "NbCoPt6", "space_group": "C2/m", "property": "relaxed structure and formation energy", "method": {"name": "r²SCAN", "program": "our DFT code", "known_error": "On magnetic metals in our tests, it missed measured formation enthalpies by 0.08 eV per atom and volumes by 2% on average. Its competing phases and elements may have used any of our builds. Put on one zero, their energies agreed within 0.13 meV per atom in nine of ten, but about one magnetic run in fifty ended in another state."}, "notes": ["A learned potential took the relaxation's first steps, and DFT finished it. No distortion of lower symmetry was looked for, except any that an order of spins or orbitals brings, so the crystal may be unstable against one.", "The values with spin–orbit coupling rest on a further run, with no atom moved and the spins started along c. All the others leave it out. In our tests on six compounds, our DFT code and VASP differed by 0.01 eV per atom on average in the coupling's effect on the formation energy.", "The hull is built from a list of measured and predicted phases of these elements, in the same method. Most of those were relaxed by a learned potential and then loosely by DFT, which in a few left the potential's cell as it was.", "In our tests the cohesive energies of 22 transition metals missed by 0.4 eV per atom on average, and a compound carries its elements' errors in proportion.", "The states at the Fermi level are averaged over about 0.1 eV.", "A label such as Pt1 counts that element's sites, in the structure's order.", "The formation energy is relative to bcc Nb, ferromagnetic fcc Co (lower in r²SCAN than its usual form) and fcc Pt.", "Our list of phases has no other structure of this formula, so none was compared.", "r²SCAN puts the magnetic metals Cr, Fe and Co too low in energy beside many of their compounds, so one that has been made can seem unstable, most of all where that element is among its competing phases. In our tests, the formation energies of CoSb, Co₂P, Zr₂Co, HfCo₂, FeGe, FeSi and Cr₃Si lay about 0.1 to 0.2 eV per atom above measured ones, but those of Pt's alloys with Cr or Fe (CrPt₃, FePt, FePt₃ and Fe₃Pt) lay about as far below.", "r²SCAN can give a metal moments that are too large, or that the real one lacks, and can choose the wrong order."], "structure": {"cell": {"a": 8.848, "b": 3.898, "c": 7.824, "beta": 116.32}, "sites": [["Nb", "2a", 0, 0, 0], ["Co", "2c", 0, 0, 0.5], ["Pt", "4i", 0.2495, 0, 0.8728], ["Pt", "4i", 0.2517, 0, 0.3779], ["Pt", "4i", 0.499, 0, 0.7503]], "relaxed_in": "r²SCAN", "before_relaxation": {"source": "a calculated one from the Alexandria database", "space_group": "C2/m", "cell": {"a": 8.903, "b": 3.926, "c": 7.845, "beta": 116.17}, "sites": [["Nb", "2a", 0, 0, 0], ["Co", "2c", 0, 0, 0.5], ["Pt", "4i", 0.2492, 0, 0.8718], ["Pt", "4i", 0.2506, 0, 0.3781], ["Pt", "4i", 0.4996, 0, 0.7485]]}}, "values": {"formation_energy_eV_per_atom": -0.412, "energy_above_hull_meV_per_atom": 28, "cohesive_energy_eV_per_atom": 6.07, "band_gap_eV": 0.0, "states_at_fermi_level_per_eV_per_atom": 0.63, "unenhanced_sommerfeld_coefficient_mJ_per_K2_per_mol_of_atoms": 1.48, "density_g_per_cm3": 18.15, "volume_Å3_per_atom": 15.12, "magnetic_order": "ferromagnetic", "kind_of_order_is_decided_in_this_method": true, "net_moment_μB_per_formula_unit": 2.51, "formation_energy_with_spin_orbit_eV_per_atom": -0.391, "band_gap_with_spin_orbit_eV": 0.0, "states_at_fermi_level_with_spin_orbit_per_eV_per_atom": 0.68, "dimensions_of_bonding": 3, "is_polar": false, "nearest_neighbours_Å": {"Pt–Pt": 2.74, "Nb–Pt": 2.76, "Co–Pt": 2.77}, "neighbours": {"Nb": "12 Pt (4 at 2.76, 4 at 2.78 and 4 at 2.80 Å) [cuboctahedron]", "Co": "12 Pt (10 at 2.77 and 2 at 2.79 Å) [cuboctahedron]", "Pt1": "8 Pt at 2.76 to 2.80 Å, 1 Co at 2.77 Å and 3 Nb (2 at 2.78 and 1 at 2.80 Å) [cuboctahedron]", "Pt2": "8 Pt at 2.74 to 2.80 Å, 3 Co (2 at 2.77 and 1 at 2.79 Å) and 1 Nb at 2.80 Å [cuboctahedron]", "Pt3": "2 Nb at 2.76 Å, 8 Pt at 2.76 to 2.80 Å and 2 Co at 2.77 Å [cuboctahedron]"}, "shortest_distances_of_other_pairs_Å": {"Nb–Nb": 3.9, "Co–Co": 3.9, "Nb–Co": 3.91}, "lowest_mixture_of_other_formulas": [{"formula": "NbPt3", "space_group": "Pmmn", "share_of_atoms": 0.4, "formation_energy_eV_per_atom": -0.724, "structure_is_from": "the Materials Project"}, {"formula": "CoPt2", "space_group": "I4/mmm", "share_of_atoms": 0.375, "formation_energy_eV_per_atom": -0.152, "structure_is_from": "Alexandria"}, {"formula": "NbPt8", "space_group": "I4/mmm", "share_of_atoms": 0.225, "formation_energy_eV_per_atom": -0.415, "structure_is_by_analogy": true}], "energy_above_that_mixture_meV_per_atom": 28}, "run_times": {"relaxation_and_ground_state": ["The learned potential PET-OMat, first guess at the structure, which DFT may not use (8 atoms): 15 s on 4 vCPUs (AMD EPYC).", "Our DFT code, r²SCAN single point, 2 runs (8 atoms): 13 s (81 k-points, spin-polarised) and 28 s (400 k-points, light settings) on 4 vCPUs (Intel Xeon).", "Our DFT code, r²SCAN single point, 14 runs (spin-polarised): from 10 s (8 atoms, 400 k-points, light settings) to 3.1 min (32 atoms, 144 k-points, light settings) on 16 vCPUs, summing to 10 min.", "Our DFT code, r²SCAN relaxation, 2 runs (spin-polarised): 17 s (8 atoms, 375 k-points, 4 steps) and 55 s (16 atoms, 200 k-points, 5 steps) on 16 vCPUs (AMD EPYC).", "Our DFT code, r²SCAN single point with band energies (8 atoms, 800 k-points, bands at 546 k-points, spin-polarised): 33 s on 16 vCPUs (AMD EPYC).", "Our DFT code, r²SCAN single point with density of states (8 atoms, 192 k-points, 1,536-point k-mesh for the density of states, spin-polarised): 11 s on 16 vCPUs (AMD EPYC).", "Our DFT code, r²SCAN+SOC single point with density of states (8 atoms, 192 k-points, 1,536-point k-mesh for the density of states): 92 s on 16 vCPUs (Intel Xeon).", "Together these used 3.7 vCPU-hours."]}}